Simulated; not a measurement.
{"material": "amorphous Si₀.₇Nd₀.₃O₁.₈₅ on GaN", "family": "amorphous insulators on GaN and silicon carbide", "design": {"channel": "GaN", "host": "Si", "guest": "Nd", "share": 0.3, "nitrogen": 0}, "what": "one periodic stack of amorphous Si₀.₇Nd₀.₃O₁.₈₅ and GaN(0001), with two interfaces", "formula": "Ga120Nd12H18N120O83Si28", "method": "Quenched from the melt with the learned potential PET-MAD, and partly relaxed in r²SCAN (our DFT code) with the channel's inner planes held. The barriers use this stack's line-up, HSE06 edges for the channel, and dielectric-dependent PBE0 edges for the vibrating glass. The channel is two mirrored halves, whose backs are capped with hydrogen and face each other across a gap.", "check_against_measurements": {"summary": "Barriers for holes were compared with 18 photoemission values from three groups, mostly of simple oxides on GaN. A change of insulator within one group's values was 0.63 eV off, against 1.03 eV for predicting no change, but among the metal oxides alone it was hardly better than predicting no change. Barriers for electrons failed the same check (1.6 eV off, no better than no change), and oxynitrides, the interface's own dipole and the other properties are unchecked.", "properties": {"barrier for holes": {"bar": "missed, with an error in a change of 0.63 eV, where 0.5 was allowed and predicting no change gives 1.03", "least_change_taken_as_resolved": "0.65 eV"}}, "failed": {"barrier for electrons": "an error in a change of 1.63 eV, against a bar of 0.50 and 1.60 for predicting no change"}}, "known_limit": "Against 12 measured cases on GaN and SiC, ten of this method's conduction edges were within about 0.8 eV, as often high as low. MgO's was about 3 eV too low, and that of an oxide of Al and Ti 1.5 eV too high. So a change in the barrier for electrons between insulators was no better than predicting none. Where our DFT code holds a lanthanide's 4f shell in the core, it uses pslibrary's PAW files with an added f projector. That projector was set by agreement with VASP, so a repeat in VASP isn't wholly independent.", "caveats": ["The learned potential treated Nd as La. DFT has Nd with its 4f shell in the core, so the edges leave out any 4f levels.", "By our own rule, a cell is partly crystallised if its cations' strongest Bragg peak is over half a perfect crystal's. Glassy ones have 0.15 to 0.4 of it, and some lie between.", "The hybrid's gaps of these glasses can miss those of real films by about 2 eV either way. Silica's is 9.9 eV against a measured 8.9 (Afanas'ev and Stesmans, 2000), and MgO's barriers on GaN are 2.3 eV for holes and 0.1 for electrons, against a measured 1.2 and 2.8 (Supardan and colleagues, 2019)."], "against_photoemission": "This very pair wasn't compared. In the check's SiO₂ on GaN, the barrier for holes is within 0.1 eV of the median of 2 series of measurements (whose values span 1.2 eV). This design may miss by another amount.", "quench_ps": 13.8, "partly_crystallised": false, "strongest_bragg_peak_of_the_cations": 0.147, "barriers_ev": {"electrons": 3.903, "holes": 0.736}, "r2scan_gap_at_one_k_point_ev": 0.386, "largest_force_left_ev_angstrom": 0.248, "structure_from_learned_potential": {"lattice_angstrom": [[9.567, 5.524, 0.0], [-9.567, 5.524, 0.0], [0.0, 0.0, 47.737]], "sites_fractional": [["Ga", 0.9973, 0.4903, 0.5877], ["Ga", 0.1699, 0.8356, 0.5869], ["Ga", 0.0055, 0.0079, 0.5882], ["Ga", 0.1708, 0.3414, 0.5873], ["Ga", 0.3392, 0.669, 0.5894], ["Ga", 0.3369, 0.1658, 0.5859], ["Ga", 0.4931, 0.49, 0.5867], ["Ga", 0.6668, 0.833, 0.5856], ["Ga", 0.5005, 0.0014, 0.5851], ["Ga", 0.6664, 0.3332, 0.5881], ["Ga", 0.8342, 0.666, 0.5807], ["Ga", 0.8297, 0.1625, 0.5876], ["N", 0.1665, 0.6633, 0.5766], ["N", 0.3327, 0.0, 0.5719], ["N", 0.1728, 0.173, 0.5749], ["N", 0.337, 0.5052, 0.5735], ["N", 0.5019, 0.8339, 0.5734], ["N", 0.5015, 0.3306, 0.5725], ["N", 0.6636, 0.6619, 0.5752], ["N", 0.8351, 0.9974, 0.574], ["N", 0.6687, 0.1699, 0.574], ["N", 0.835, 0.4995, 0.5743], ["N", 0.0003, 0.8362, 0.575], ["N", 0.9976, 0.3252, 0.5733], ["Ga", 0.1672, 0.6659, 0.5342], ["Ga", 0.3336, 0.0007, 0.5321], ["Ga", 0.1681, 0.1684, 0.5335], ["Ga", 0.3334, 0.5009, 0.5331], ["Ga", 0.4993, 0.8329, 0.5328], ["Ga", 0.5002, 0.3326, 0.5326], ["Ga", 0.6644, 0.6657, 0.5326], ["Ga", 0.834, 0.0004, 0.5332], ["Ga", 0.6673, 0.1674, 0.5332], ["Ga", 0.8333, 0.4977, 0.5326], ["Ga", 0.002, 0.8358, 0.5327], ["Ga", 0.9997, 0.3315, 0.533], ["N", 0.0, 0.5, 0.5199], ["N", 0.1667, 0.8333, 0.5199], ["N", 0.0, 0.0, 0.5199], ["N", 0.1667, 0.3333, 0.5199], ["N", 0.3333, 0.6667, 0.5199], ["N", 0.3333, 0.1667, 0.5199], ["N", 0.5, 0.5, 0.5199], ["N", 0.6667, 0.8333, 0.5199], ["N", 0.5, 0.0, 0.5199], ["N", 0.6667, 0.3333, 0.5199], ["N", 0.8333, 0.6667, 0.5199], ["N", 0.8333, 0.1667, 0.5199], ["Ga", 0.0, 0.5, 0.4789], ["Ga", 0.1667, 0.8333, 0.4789], ["Ga", 0.0, 0.0, 0.4789], ["Ga", 0.1667, 0.3333, 0.4789], ["Ga", 0.3333, 0.6667, 0.4789], ["Ga", 0.3333, 0.1667, 0.4789], ["Ga", 0.5, 0.5, 0.4789], ["Ga", 0.6667, 0.8333, 0.4789], ["Ga", 0.5, 0.0, 0.4789], ["Ga", 0.6667, 0.3333, 0.4789], ["Ga", 0.8333, 0.6667, 0.4789], ["Ga", 0.8333, 0.1667, 0.4789], ["N", 0.1667, 0.6667, 0.4655], ["N", 0.3333, 1.0, 0.4655], ["N", 0.1667, 0.1667, 0.4655], ["N", 0.3333, 0.5, 0.4655], ["N", 0.5, 0.8333, 0.4655], ["N", 0.5, 0.3333, 0.4655], ["N", 0.6667, 0.6667, 0.4655], ["N", 0.8333, 1.0, 0.4655], ["N", 0.6667, 0.1667, 0.4655], ["N", 0.8333, 0.5, 0.4655], ["N", 0.0, 0.8333, 0.4655], ["N", 1.0, 0.3333, 0.4655], ["Ga", 0.1667, 0.6667, 0.4245], ["Ga", 0.3333, 1.0, 0.4245], ["Ga", 0.1667, 0.1667, 0.4245], ["Ga", 0.3333, 0.5, 0.4245], ["Ga", 0.5, 0.8333, 0.4245], ["Ga", 0.5, 0.3333, 0.4245], ["Ga", 0.6667, 0.6667, 0.4245], ["Ga", 0.8333, 1.0, 0.4245], ["Ga", 0.6667, 0.1667, 0.4245], ["Ga", 0.8333, 0.5, 0.4245], ["Ga", 0.0, 0.8333, 0.4245], ["Ga", 1.0, 0.3333, 0.4245], ["N", 0.0, 0.5, 0.4111], ["N", 0.1667, 0.8333, 0.4111], ["N", 0.0, 0.0, 0.4111], ["N", 0.1667, 0.3333, 0.4111], ["N", 0.3333, 0.6667, 0.4111], ["N", 0.3333, 0.1667, 0.4111], ["N", 0.5, 0.5, 0.4111], ["N", 0.6667, 0.8333, 0.4111], ["N", 0.5, 0.0, 0.4111], ["N", 0.6667, 0.3333, 0.4111], ["N", 0.8333, 0.6667, 0.4111], ["N", 0.8333, 0.1667, 0.4111], ["Ga", 0.0, 0.5, 0.3701], ["Ga", 0.1667, 0.8333, 0.3701], ["Ga", 0.0, 0.0, 0.3701], ["Ga", 0.1667, 0.3333, 0.3701], ["Ga", 0.3333, 0.6667, 0.3701], ["Ga", 0.3333, 0.1667, 0.3701], ["Ga", 0.5, 0.5, 0.3701], ["Ga", 0.6667, 0.8333, 0.3701], ["Ga", 0.5, 0.0, 0.3701], ["Ga", 0.6667, 0.3333, 0.3701], ["Ga", 0.8333, 0.6667, 0.3701], ["Ga", 0.8333, 0.1667, 0.3701], ["N", 0.1667, 0.6667, 0.3567], ["N", 0.3333, 1.0, 0.3567], ["N", 0.1667, 0.1667, 0.3567], ["N", 0.3333, 0.5, 0.3567], ["N", 0.5, 0.8333, 0.3567], ["N", 0.5, 0.3333, 0.3567], ["N", 0.6667, 0.6667, 0.3567], ["N", 0.8333, 1.0, 0.3567], ["N", 0.6667, 0.1667, 0.3567], ["N", 0.8333, 0.5, 0.3567], ["N", 0.0, 0.8333, 0.3567], ["N", 1.0, 0.3333, 0.3567], ["H", 0.3333, 1.0, 0.3354], ["H", 0.1667, 0.1667, 0.3354], ["H", 0.3333, 0.5, 0.3354], ["H", 0.5, 0.8333, 0.3354], ["H", 0.6667, 0.6667, 0.3354], ["H", 0.6667, 0.1667, 0.3354], ["H", 0.8333, 0.5, 0.3354], ["H", 0.0, 0.8333, 0.3354], ["H", 1.0, 0.3333, 0.3354], ["Ga", 0.9914, 0.4927, 0.001], ["Ga", 0.1642, 0.8317, 0.9987], ["Ga", 0.9977, 0.0001, 0.0001], ["Ga", 0.1711, 0.332, 0.9957], ["Ga", 0.3318, 0.6681, 0.9974], ["Ga", 0.3238, 0.1579, 0.0002], ["Ga", 0.4973, 0.4992, 0.0064], ["Ga", 0.6665, 0.8341, 1.0], ["Ga", 0.4995, 0.0052, 0.9992], ["Ga", 0.6577, 0.3295, 0.9998], ["Ga", 0.8329, 0.6668, 0.0025], ["Ga", 0.8355, 0.166, 0.9999], ["N", 0.1594, 0.6624, 0.0117], ["N", 0.33, 0.9958, 0.0138], ["N", 0.1633, 0.1667, 0.0137], ["N", 0.3315, 0.5019, 0.0129], ["N", 0.5001, 0.8367, 0.012], ["N", 0.4908, 0.3274, 0.0135], ["N", 0.6648, 0.6652, 0.0143], ["N", 0.8324, 0.0003, 0.0136], ["N", 0.6705, 0.1707, 0.0132], ["N", 0.8283, 0.4969, 0.0139], ["N", 0.998, 0.8328, 0.0137], ["N", 0.0047, 0.334, 0.0121], ["Ga", 0.166, 0.6668, 0.0536], ["Ga", 0.3329, 0.9992, 0.0543], ["Ga", 0.1663, 0.1673, 0.0541], ["Ga", 0.3306, 0.4999, 0.0544], ["Ga", 0.4998, 0.834, 0.0535], ["Ga", 0.4986, 0.3309, 0.0551], ["Ga", 0.6674, 0.6679, 0.0556], ["Ga", 0.8339, 0.0005, 0.0544], ["Ga", 0.6675, 0.1669, 0.0542], ["Ga", 0.833, 0.4993, 0.0548], ["Ga", 0.0011, 0.8344, 0.0545], ["Ga", 0.0014, 0.3332, 0.0537], ["N", 0.0, 0.5, 0.0678], ["N", 0.1667, 0.8333, 0.0678], ["N", 0.0, 0.0, 0.0678], ["N", 0.1667, 0.3333, 0.0678], ["N", 0.3333, 0.6667, 0.0678], ["N", 0.3333, 0.1667, 0.0678], ["N", 0.5, 0.5, 0.0678], ["N", 0.6667, 0.8333, 0.0678], ["N", 0.5, 0.0, 0.0678], ["N", 0.6667, 0.3333, 0.0678], ["N", 0.8333, 0.6667, 0.0678], ["N", 0.8333, 0.1667, 0.0678], ["Ga", 0.0, 0.5, 0.1088], ["Ga", 0.1667, 0.8333, 0.1088], ["Ga", 0.0, 0.0, 0.1088], ["Ga", 0.1667, 0.3333, 0.1088], ["Ga", 0.3333, 0.6667, 0.1088], ["Ga", 0.3333, 0.1667, 0.1088], ["Ga", 0.5, 0.5, 0.1088], ["Ga", 0.6667, 0.8333, 0.1088], ["Ga", 0.5, 0.0, 0.1088], ["Ga", 0.6667, 0.3333, 0.1088], ["Ga", 0.8333, 0.6667, 0.1088], ["Ga", 0.8333, 0.1667, 0.1088], ["N", 0.1667, 0.6667, 0.1222], ["N", 0.3333, 1.0, 0.1222], ["N", 0.1667, 0.1667, 0.1222], ["N", 0.3333, 0.5, 0.1222], ["N", 0.5, 0.8333, 0.1222], ["N", 0.5, 0.3333, 0.1222], ["N", 0.6667, 0.6667, 0.1222], ["N", 0.8333, 1.0, 0.1222], ["N", 0.6667, 0.1667, 0.1222], ["N", 0.8333, 0.5, 0.1222], ["N", 0.0, 0.8333, 0.1222], ["N", 1.0, 0.3333, 0.1222], ["Ga", 0.1667, 0.6667, 0.1632], ["Ga", 0.3333, 1.0, 0.1632], ["Ga", 0.1667, 0.1667, 0.1632], ["Ga", 0.3333, 0.5, 0.1632], ["Ga", 0.5, 0.8333, 0.1632], ["Ga", 0.5, 0.3333, 0.1632], ["Ga", 0.6667, 0.6667, 0.1632], ["Ga", 0.8333, 1.0, 0.1632], ["Ga", 0.6667, 0.1667, 0.1632], ["Ga", 0.8333, 0.5, 0.1632], ["Ga", 0.0, 0.8333, 0.1632], ["Ga", 1.0, 0.3333, 0.1632], ["N", 0.0, 0.5, 0.1766], ["N", 0.1667, 0.8333, 0.1766], ["N", 0.0, 0.0, 0.1766], ["N", 0.1667, 0.3333, 0.1766], ["N", 0.3333, 0.6667, 0.1766], ["N", 0.3333, 0.1667, 0.1766], ["N", 0.5, 0.5, 0.1766], ["N", 0.6667, 0.8333, 0.1766], ["N", 0.5, 0.0, 0.1766], ["N", 0.6667, 0.3333, 0.1766], ["N", 0.8333, 0.6667, 0.1766], ["N", 0.8333, 0.1667, 0.1766], ["Ga", 0.0, 0.5, 0.2176], ["Ga", 0.1667, 0.8333, 0.2176], ["Ga", 0.0, 0.0, 0.2176], ["Ga", 0.1667, 0.3333, 0.2176], ["Ga", 0.3333, 0.6667, 0.2176], ["Ga", 0.3333, 0.1667, 0.2176], ["Ga", 0.5, 0.5, 0.2176], ["Ga", 0.6667, 0.8333, 0.2176], ["Ga", 0.5, 0.0, 0.2176], ["Ga", 0.6667, 0.3333, 0.2176], ["Ga", 0.8333, 0.6667, 0.2176], ["Ga", 0.8333, 0.1667, 0.2176], ["N", 0.1667, 0.6667, 0.231], ["N", 0.3333, 1.0, 0.231], ["N", 0.1667, 0.1667, 0.231], ["N", 0.3333, 0.5, 0.231], ["N", 0.5, 0.8333, 0.231], ["N", 0.5, 0.3333, 0.231], ["N", 0.6667, 0.6667, 0.231], ["N", 0.8333, 1.0, 0.231], ["N", 0.6667, 0.1667, 0.231], ["N", 0.8333, 0.5, 0.231], ["N", 0.0, 0.8333, 0.231], ["N", 1.0, 0.3333, 0.231], ["H", 0.3333, 1.0, 0.2524], ["H", 0.1667, 0.1667, 0.2524], ["H", 0.3333, 0.5, 0.2524], ["H", 0.5, 0.8333, 0.2524], ["H", 0.6667, 0.6667, 0.2524], ["H", 0.6667, 0.1667, 0.2524], ["H", 0.8333, 0.5, 0.2524], ["H", 0.0, 0.8333, 0.2524], ["H", 1.0, 0.3333, 0.2524], ["Nd", 0.9862, 0.1125, 0.918], ["Nd", 0.9491, 0.7368, 0.8878], ["O", 0.3584, 0.0804, 0.7967], ["O", 0.022, 0.2503, 0.6589], ["O", 0.0681, 0.8789, 0.8466], ["O", 0.87, 0.9968, 0.7533], ["O", 0.4808, 0.2124, 0.9138], ["O", 0.2409, 0.7049, 0.7353], ["O", 0.5157, 0.0788, 0.9646], ["O", 0.5412, 0.777, 0.8992], ["Si", 0.5572, 0.9962, 0.8393], ["Si", 0.5252, 0.1125, 0.9317], ["O", 0.3965, 0.8821, 0.7738], ["O", 0.8938, 0.4322, 0.9599], ["O", 0.6401, 0.3213, 0.821], ["O", 0.3322, 0.9643, 0.669], ["O", 0.8622, 0.3166, 0.8382], ["O", 0.3259, 0.6748, 0.9605], ["O", 0.3721, 0.161, 0.627], ["Si", 0.3276, 0.9246, 0.7995], ["O", 0.8431, 0.3587, 0.6812], ["Nd", 0.0716, 0.3723, 0.8134], ["O", 0.159, 0.8541, 0.9603], ["O", 0.819, 0.3056, 0.7837], ["O", 0.149, 0.1631, 0.7301], ["O", 0.1329, 0.1074, 0.6768], ["Si", 0.9851, 0.4988, 0.6908], ["O", 0.3305, 0.1096, 0.7095], ["O", 0.7491, 0.5351, 0.8637], ["Si", 0.8997, 0.9844, 0.7871], ["Si", 0.8574, 0.286, 0.9401], ["O", 0.4486, 0.4282, 0.6231], ["O", 0.6442, 0.3533, 0.6253], ["O", 0.0623, 0.8978, 0.7109], ["O", 0.6993, 0.2092, 0.9263], ["O", 0.8227, 0.6491, 0.9625], ["Nd", 0.9248, 0.2447, 0.7526], ["O", 0.6498, 0.0881, 0.8129], ["O", 0.9771, 0.6409, 0.6898], ["Si", 0.7848, 0.4935, 0.9488], ["O", 0.3412, 0.4202, 0.7189], ["O", 0.5122, 0.778, 0.7382], ["O", 0.1711, 0.341, 0.7668], ["O", 0.8512, 0.9878, 0.6662], ["Si", 0.088, 0.5995, 0.7481], ["O", 0.8665, 0.1763, 0.9612], ["O", 0.6392, 0.3798, 0.9632], ["Si", 0.3181, 0.3457, 0.8649], ["O", 0.6741, 0.5929, 0.7703], ["O", 0.3921, 0.9033, 0.8291], ["O", 0.7597, 0.8386, 0.7967], ["Si", 0.5146, 0.7551, 0.6478], ["O", 0.4001, 0.3157, 0.7599], ["O", 0.4692, 0.9891, 0.6223], ["O", 0.4369, 0.9464, 0.7191], ["O", 0.1711, 0.768, 0.8906], ["Si", 0.7408, 0.2602, 0.8133], ["Nd", 0.5989, 0.4655, 0.7318], ["Nd", 0.3079, 0.0054, 0.8782], ["O", 0.4834, 0.4777, 0.8698], ["O", 0.4395, 0.9666, 0.9152], ["Nd", 0.3231, 0.4297, 0.6727], ["O", 0.5874, 0.9112, 0.6637], ["O", 0.3354, 0.2137, 0.8552], ["O", 0.8093, 0.0012, 0.8881], ["Si", 0.7254, 0.7229, 0.944], ["O", 0.4795, 0.3472, 0.6709], ["O", 0.9533, 0.3155, 0.9133], ["Si", 0.7352, 0.6794, 0.7989], ["O", 0.5104, 0.65, 0.6707], ["O", 0.2361, 0.3168, 0.8942], ["O", 0.7828, 0.1097, 0.6247], ["O", 0.2085, 0.3338, 0.9589], ["O", 0.0278, 0.0571, 0.625], ["O", 0.703, 0.3343, 0.7266], ["Si", 0.0485, 0.3925, 0.6424], ["Nd", 0.3301, 0.7218, 0.9166], ["O", 0.8342, 0.8018, 0.9195], ["Si", 0.2667, 0.3137, 0.7457], ["Nd", 0.4331, 0.2997, 0.809], ["Si", 0.6377, 0.5841, 0.8567], ["O", 0.1037, 0.5056, 0.6684], ["O", 0.8076, 0.5066, 0.916], ["Si", 0.34, 0.9943, 0.6362], ["O", 0.8862, 0.6997, 0.8084], ["O", 0.7166, 0.7465, 0.8663], ["Nd", 0.394, 0.3574, 0.9331], ["O", 0.6644, 0.8292, 0.6259], ["O", 0.7147, 0.8342, 0.9638], ["Si", 0.422, 0.0445, 0.6967], ["O", 0.9383, 0.1377, 0.7983], ["O", 0.9913, 0.6731, 0.7435], ["O", 0.7709, 0.1345, 0.7132], ["O", 0.5801, 0.5812, 0.9399], ["Si", 0.1597, 0.9934, 0.9495], ["O", 0.5555, 0.0987, 0.8632], ["O", 0.3849, 0.694, 0.6271], ["Si", 0.5002, 0.3278, 0.6387], ["Si", 0.731, 0.9816, 0.6451], ["Si", 0.953, 0.7301, 0.7153], ["Si", 0.6697, 0.8596, 0.8784], ["Si", 0.013, 0.099, 0.6562], ["O", 0.1802, 0.414, 0.623], ["Si", 0.1669, 0.0632, 0.7081], ["O", 0.0246, 0.0026, 0.9618], ["O", 0.0313, 0.961, 0.7942], ["O", 0.609, 0.8925, 0.8495], ["Si", 0.7212, 0.2433, 0.7027], ["O", 0.9427, 0.415, 0.623], ["O", 0.5747, 0.1588, 0.6851], ["Nd", 0.7277, 0.322, 0.8782], ["O", 0.6149, 0.5838, 0.8224], ["O", 0.0267, 0.4748, 0.7223], ["O", 0.1891, 0.8888, 0.6232], ["O", 0.0802, 0.5224, 0.7762], ["Nd", 0.7176, 0.8792, 0.7182], ["O", 0.2586, 0.3848, 0.8371], ["O", 0.1594, 0.8146, 0.8001], ["O", 0.7964, 0.7045, 0.7138], ["Si", 0.3983, 0.8253, 0.743], ["O", 0.2995, 0.1345, 0.9615], ["O", 0.1475, 0.0088, 0.9158], ["Si", 0.0384, 0.8415, 0.8138]]}, "structure_after_r2scan": {"lattice_angstrom": [[9.567, 5.524, 0.0], [-9.567, 5.524, 0.0], [0.0, 0.0, 47.737]], "sites_fractional": [["Ga", 0.9967, 0.4901, 0.589], ["Ga", 0.1695, 0.8354, 0.5877], ["Ga", 0.0049, 0.0084, 0.5895], ["Ga", 0.1706, 0.3423, 0.5892], ["Ga", 0.3381, 0.6695, 0.5898], ["Ga", 0.3361, 0.1652, 0.5868], ["Ga", 0.4918, 0.489, 0.5875], ["Ga", 0.6658, 0.8326, 0.5865], ["Ga", 0.4998, 0.0012, 0.5861], ["Ga", 0.665, 0.3325, 0.589], ["Ga", 0.8336, 0.6658, 0.5818], ["Ga", 0.8284, 0.1616, 0.5888], ["N", 0.1652, 0.6629, 0.5767], ["N", 0.3322, 0.9999, 0.5723], ["N", 0.1721, 0.1734, 0.5756], ["N", 0.3355, 0.5047, 0.574], ["N", 0.502, 0.8346, 0.5737], ["N", 0.5005, 0.33, 0.5729], ["N", 0.6628, 0.6617, 0.5755], ["N", 0.8344, 0.9971, 0.5746], ["N", 0.6683, 0.1696, 0.5745], ["N", 0.8344, 0.4989, 0.5749], ["N", 1.0, 0.8367, 0.5755], ["N", 0.9973, 0.3252, 0.5743], ["Ga", 0.1669, 0.6658, 0.5345], ["Ga", 0.3337, 0.0008, 0.5325], ["Ga", 0.1681, 0.1688, 0.5341], ["Ga", 0.333, 0.5007, 0.5336], ["Ga", 0.4994, 0.8332, 0.5332], ["Ga", 0.5, 0.3324, 0.5329], ["Ga", 0.6642, 0.6657, 0.533], ["Ga", 0.834, 0.0005, 0.5337], ["Ga", 0.6672, 0.1674, 0.5337], ["Ga", 0.8334, 0.4976, 0.5331], ["Ga", 0.0019, 0.8361, 0.5332], ["Ga", 0.9997, 0.3314, 0.5337], ["N", 0.0, 0.5, 0.5199], ["N", 0.1667, 0.8333, 0.5199], ["N", 0.0, 0.0, 0.5199], ["N", 0.1667, 0.3333, 0.5199], ["N", 0.3333, 0.6667, 0.5199], ["N", 0.3333, 0.1667, 0.5199], ["N", 0.5, 0.5, 0.5199], ["N", 0.6667, 0.8333, 0.5199], ["N", 0.5, 0.0, 0.5199], ["N", 0.6667, 0.3333, 0.5199], ["N", 0.8333, 0.6667, 0.5199], ["N", 0.8333, 0.1667, 0.5199], ["Ga", 0.0, 0.5, 0.4789], ["Ga", 0.1667, 0.8333, 0.4789], ["Ga", 0.0, 0.0, 0.4789], ["Ga", 0.1667, 0.3333, 0.4789], ["Ga", 0.3333, 0.6667, 0.4789], ["Ga", 0.3333, 0.1667, 0.4789], ["Ga", 0.5, 0.5, 0.4789], ["Ga", 0.6667, 0.8333, 0.4789], ["Ga", 0.5, 0.0, 0.4789], ["Ga", 0.6667, 0.3333, 0.4789], ["Ga", 0.8333, 0.6667, 0.4789], ["Ga", 0.8333, 0.1667, 0.4789], ["N", 0.1667, 0.6667, 0.4655], ["N", 0.3333, 1.0, 0.4655], ["N", 0.1667, 0.1667, 0.4655], ["N", 0.3333, 0.5, 0.4655], ["N", 0.5, 0.8333, 0.4655], ["N", 0.5, 0.3333, 0.4655], ["N", 0.6667, 0.6667, 0.4655], ["N", 0.8333, 1.0, 0.4655], ["N", 0.6667, 0.1667, 0.4655], ["N", 0.8333, 0.5, 0.4655], ["N", 0.0, 0.8333, 0.4655], ["N", 1.0, 0.3333, 0.4655], ["Ga", 0.1667, 0.6667, 0.4245], ["Ga", 0.3333, 1.0, 0.4245], ["Ga", 0.1667, 0.1667, 0.4245], ["Ga", 0.3333, 0.5, 0.4245], ["Ga", 0.5, 0.8333, 0.4245], ["Ga", 0.5, 0.3333, 0.4245], ["Ga", 0.6667, 0.6667, 0.4245], ["Ga", 0.8333, 1.0, 0.4245], ["Ga", 0.6667, 0.1667, 0.4245], ["Ga", 0.8333, 0.5, 0.4245], ["Ga", 0.0, 0.8333, 0.4245], ["Ga", 1.0, 0.3333, 0.4245], ["N", 0.0, 0.5, 0.4111], ["N", 0.1667, 0.8333, 0.4111], ["N", 0.0, 0.0, 0.4111], ["N", 0.1667, 0.3333, 0.4111], ["N", 0.3333, 0.6667, 0.4111], ["N", 0.3333, 0.1667, 0.4111], ["N", 0.5, 0.5, 0.4111], ["N", 0.6667, 0.8333, 0.4111], ["N", 0.5, 0.0, 0.4111], ["N", 0.6667, 0.3333, 0.4111], ["N", 0.8333, 0.6667, 0.4111], ["N", 0.8333, 0.1667, 0.4111], ["Ga", 0.0, 0.5, 0.3701], ["Ga", 0.1667, 0.8333, 0.3701], ["Ga", 0.0, 0.0, 0.3701], ["Ga", 0.1667, 0.3333, 0.3701], ["Ga", 0.3333, 0.6667, 0.3701], ["Ga", 0.3333, 0.1667, 0.3701], ["Ga", 0.5, 0.5, 0.3701], ["Ga", 0.6667, 0.8333, 0.3701], ["Ga", 0.5, 0.0, 0.3701], ["Ga", 0.6667, 0.3333, 0.3701], ["Ga", 0.8333, 0.6667, 0.3701], ["Ga", 0.8333, 0.1667, 0.3701], ["N", 0.1667, 0.6667, 0.3567], ["N", 0.3333, 1.0, 0.3567], ["N", 0.1667, 0.1667, 0.3567], ["N", 0.3333, 0.5, 0.3567], ["N", 0.5, 0.8333, 0.3567], ["N", 0.5, 0.3333, 0.3567], ["N", 0.6667, 0.6667, 0.3567], ["N", 0.8333, 1.0, 0.3567], ["N", 0.6667, 0.1667, 0.3567], ["N", 0.8333, 0.5, 0.3567], ["N", 0.0, 0.8333, 0.3567], ["N", 1.0, 0.3333, 0.3567], ["H", 0.3333, 1.0, 0.3354], ["H", 0.1667, 0.1667, 0.3354], ["H", 0.3333, 0.5, 0.3354], ["H", 0.5, 0.8333, 0.3354], ["H", 0.6667, 0.6667, 0.3354], ["H", 0.6667, 0.1667, 0.3354], ["H", 0.8333, 0.5, 0.3354], ["H", 0.0, 0.8333, 0.3354], ["H", 1.0, 0.3333, 0.3354], ["Ga", 0.9947, 0.4939, 0.0011], ["Ga", 0.1665, 0.8332, 0.9992], ["Ga", 0.9989, 0.0011, 1.0], ["Ga", 0.1746, 0.3336, 0.9958], ["Ga", 0.3313, 0.6677, 0.9973], ["Ga", 0.3277, 0.1614, 0.0], ["Ga", 0.507, 0.5109, 0.9987], ["Ga", 0.6699, 0.837, 0.0013], ["Ga", 0.502, 0.0074, 0.9991], ["Ga", 0.6591, 0.3311, 0.9996], ["Ga", 0.8352, 0.6674, 0.0041], ["Ga", 0.8385, 0.1688, 0.9998], ["N", 0.1607, 0.6643, 0.0125], ["N", 0.333, 0.9985, 0.0138], ["N", 0.1655, 0.167, 0.0137], ["N", 0.3373, 0.5038, 0.0119], ["N", 0.5009, 0.8379, 0.0119], ["N", 0.494, 0.3345, 0.0122], ["N", 0.6684, 0.6684, 0.0151], ["N", 0.836, 0.0043, 0.014], ["N", 0.6729, 0.1725, 0.0133], ["N", 0.8306, 0.4966, 0.0143], ["N", 0.0009, 0.8352, 0.014], ["N", 0.0078, 0.3354, 0.0123], ["Ga", 0.1662, 0.6667, 0.0536], ["Ga", 0.3333, 0.9998, 0.0542], ["Ga", 0.1665, 0.1675, 0.0539], ["Ga", 0.3335, 0.5001, 0.053], ["Ga", 0.4994, 0.834, 0.0533], ["Ga", 0.4985, 0.3337, 0.0537], ["Ga", 0.6658, 0.6662, 0.0552], ["Ga", 0.8344, 0.001, 0.0545], ["Ga", 0.6678, 0.1674, 0.054], ["Ga", 0.833, 0.4989, 0.0549], ["Ga", 0.0013, 0.8348, 0.0545], ["Ga", 0.0022, 0.3335, 0.0536], ["N", 0.0, 0.5, 0.0678], ["N", 0.1667, 0.8333, 0.0678], ["N", 0.0, 0.0, 0.0678], ["N", 0.1667, 0.3333, 0.0678], ["N", 0.3333, 0.6667, 0.0678], ["N", 0.3333, 0.1667, 0.0678], ["N", 0.5, 0.5, 0.0678], ["N", 0.6667, 0.8333, 0.0678], ["N", 0.5, 0.0, 0.0678], ["N", 0.6667, 0.3333, 0.0678], ["N", 0.8333, 0.6667, 0.0678], ["N", 0.8333, 0.1667, 0.0678], ["Ga", 0.0, 0.5, 0.1088], ["Ga", 0.1667, 0.8333, 0.1088], ["Ga", 0.0, 0.0, 0.1088], ["Ga", 0.1667, 0.3333, 0.1088], ["Ga", 0.3333, 0.6667, 0.1088], ["Ga", 0.3333, 0.1667, 0.1088], ["Ga", 0.5, 0.5, 0.1088], ["Ga", 0.6667, 0.8333, 0.1088], ["Ga", 0.5, 0.0, 0.1088], ["Ga", 0.6667, 0.3333, 0.1088], ["Ga", 0.8333, 0.6667, 0.1088], ["Ga", 0.8333, 0.1667, 0.1088], ["N", 0.1667, 0.6667, 0.1222], ["N", 0.3333, 1.0, 0.1222], ["N", 0.1667, 0.1667, 0.1222], ["N", 0.3333, 0.5, 0.1222], ["N", 0.5, 0.8333, 0.1222], ["N", 0.5, 0.3333, 0.1222], ["N", 0.6667, 0.6667, 0.1222], ["N", 0.8333, 1.0, 0.1222], ["N", 0.6667, 0.1667, 0.1222], ["N", 0.8333, 0.5, 0.1222], ["N", 0.0, 0.8333, 0.1222], ["N", 1.0, 0.3333, 0.1222], ["Ga", 0.1667, 0.6667, 0.1632], ["Ga", 0.3333, 1.0, 0.1632], ["Ga", 0.1667, 0.1667, 0.1632], ["Ga", 0.3333, 0.5, 0.1632], ["Ga", 0.5, 0.8333, 0.1632], ["Ga", 0.5, 0.3333, 0.1632], ["Ga", 0.6667, 0.6667, 0.1632], ["Ga", 0.8333, 1.0, 0.1632], ["Ga", 0.6667, 0.1667, 0.1632], ["Ga", 0.8333, 0.5, 0.1632], ["Ga", 0.0, 0.8333, 0.1632], ["Ga", 1.0, 0.3333, 0.1632], ["N", 0.0, 0.5, 0.1766], ["N", 0.1667, 0.8333, 0.1766], ["N", 0.0, 0.0, 0.1766], ["N", 0.1667, 0.3333, 0.1766], ["N", 0.3333, 0.6667, 0.1766], ["N", 0.3333, 0.1667, 0.1766], ["N", 0.5, 0.5, 0.1766], ["N", 0.6667, 0.8333, 0.1766], ["N", 0.5, 0.0, 0.1766], ["N", 0.6667, 0.3333, 0.1766], ["N", 0.8333, 0.6667, 0.1766], ["N", 0.8333, 0.1667, 0.1766], ["Ga", 0.0, 0.5, 0.2176], ["Ga", 0.1667, 0.8333, 0.2176], ["Ga", 0.0, 0.0, 0.2176], ["Ga", 0.1667, 0.3333, 0.2176], ["Ga", 0.3333, 0.6667, 0.2176], ["Ga", 0.3333, 0.1667, 0.2176], ["Ga", 0.5, 0.5, 0.2176], ["Ga", 0.6667, 0.8333, 0.2176], ["Ga", 0.5, 0.0, 0.2176], ["Ga", 0.6667, 0.3333, 0.2176], ["Ga", 0.8333, 0.6667, 0.2176], ["Ga", 0.8333, 0.1667, 0.2176], ["N", 0.1667, 0.6667, 0.231], ["N", 0.3333, 1.0, 0.231], ["N", 0.1667, 0.1667, 0.231], ["N", 0.3333, 0.5, 0.231], ["N", 0.5, 0.8333, 0.231], ["N", 0.5, 0.3333, 0.231], ["N", 0.6667, 0.6667, 0.231], ["N", 0.8333, 1.0, 0.231], ["N", 0.6667, 0.1667, 0.231], ["N", 0.8333, 0.5, 0.231], ["N", 0.0, 0.8333, 0.231], ["N", 1.0, 0.3333, 0.231], ["H", 0.3333, 1.0, 0.2524], ["H", 0.1667, 0.1667, 0.2524], ["H", 0.3333, 0.5, 0.2524], ["H", 0.5, 0.8333, 0.2524], ["H", 0.6667, 0.6667, 0.2524], ["H", 0.6667, 0.1667, 0.2524], ["H", 0.8333, 0.5, 0.2524], ["H", 0.0, 0.8333, 0.2524], ["H", 1.0, 0.3333, 0.2524], ["Nd", 0.0095, 0.139, 0.9209], ["Nd", 0.943, 0.7377, 0.8894], ["O", 0.3682, 0.0828, 0.8008], ["O", 0.0211, 0.2504, 0.6607], ["O", 0.0733, 0.8908, 0.8502], ["O", 0.8666, 0.9913, 0.7557], ["O", 0.4823, 0.2182, 0.9154], ["O", 0.2416, 0.6967, 0.7389], ["O", 0.5213, 0.0833, 0.9647], ["O", 0.5462, 0.7693, 0.9077], ["Si", 0.5567, 0.9997, 0.8448], ["Si", 0.5292, 0.1176, 0.9318], ["O", 0.3962, 0.88, 0.777], ["O", 0.9016, 0.4321, 0.9613], ["O", 0.6538, 0.3229, 0.825], ["O", 0.3324, 0.964, 0.6701], ["O", 0.8724, 0.3158, 0.8409], ["O", 0.3074, 0.6698, 0.9609], ["O", 0.3677, 0.1586, 0.6276], ["Si", 0.3312, 0.9249, 0.8031], ["O", 0.8403, 0.3548, 0.6842], ["Nd", 0.0746, 0.3711, 0.8149], ["O", 0.1577, 0.8553, 0.9611], ["O", 0.8192, 0.2939, 0.7862], ["O", 0.1487, 0.1631, 0.7323], ["O", 0.1265, 0.1054, 0.6789], ["Si", 0.981, 0.4955, 0.6939], ["O", 0.3248, 0.1052, 0.7109], ["O", 0.7415, 0.5366, 0.8684], ["Si", 0.8969, 0.9788, 0.7895], ["Si", 0.8601, 0.2875, 0.94], ["O", 0.4466, 0.4269, 0.6237], ["O", 0.6406, 0.3496, 0.6262], ["O", 0.0543, 0.8961, 0.7133], ["O", 0.7031, 0.2115, 0.9257], ["O", 0.8211, 0.6432, 0.9644], ["Nd", 0.9263, 0.2374, 0.7553], ["O", 0.6564, 0.0837, 0.8186], ["O", 0.9702, 0.6367, 0.6931], ["Si", 0.7964, 0.4944, 0.9494], ["O", 0.3469, 0.4196, 0.7208], ["O", 0.5181, 0.7857, 0.7408], ["O", 0.1682, 0.3437, 0.7676], ["O", 0.8464, 0.987, 0.6676], ["Si", 0.086, 0.5963, 0.7514], ["O", 0.8697, 0.1783, 0.9612], ["O", 0.6486, 0.3769, 0.9623], ["Si", 0.3206, 0.3496, 0.867], ["O", 0.6769, 0.5759, 0.7765], ["O", 0.3942, 0.903, 0.8331], ["O", 0.7577, 0.832, 0.7996], ["Si", 0.507, 0.7523, 0.6484], ["O", 0.3978, 0.3179, 0.7635], ["O", 0.4716, 0.9936, 0.6233], ["O", 0.4255, 0.9412, 0.7216], ["O", 0.1652, 0.7708, 0.8932], ["Si", 0.7481, 0.255, 0.8164], ["Nd", 0.5992, 0.4673, 0.7367], ["Nd", 0.303, 0.0087, 0.8792], ["O", 0.479, 0.4864, 0.8756], ["O", 0.4364, 0.971, 0.9157], ["Nd", 0.3222, 0.4234, 0.675], ["O", 0.5827, 0.9071, 0.6647], ["O", 0.3502, 0.2279, 0.8558], ["O", 0.8174, 0.9918, 0.8968], ["Si", 0.7062, 0.7022, 0.9491], ["O", 0.4728, 0.3406, 0.6715], ["O", 0.9607, 0.3223, 0.914], ["Si", 0.7354, 0.6738, 0.8037], ["O", 0.4973, 0.6431, 0.6706], ["O", 0.2363, 0.3051, 0.8966], ["O", 0.7808, 0.1073, 0.6258], ["O", 0.2026, 0.3244, 0.9586], ["O", 0.0253, 0.0556, 0.6265], ["O", 0.6963, 0.334, 0.7291], ["Si", 0.0502, 0.3951, 0.6446], ["Nd", 0.3295, 0.7362, 0.9177], ["O", 0.7797, 0.7347, 0.92], ["Si", 0.2668, 0.3147, 0.7477], ["Nd", 0.4519, 0.3033, 0.8114], ["Si", 0.6326, 0.5881, 0.8611], ["O", 0.1011, 0.5036, 0.6713], ["O", 0.8272, 0.5075, 0.917], ["Si", 0.3395, 0.9934, 0.6374], ["O", 0.8861, 0.7001, 0.8154], ["O", 0.7129, 0.7521, 0.8688], ["Nd", 0.3925, 0.3512, 0.9339], ["O", 0.6599, 0.8263, 0.6268], ["O", 0.7216, 0.8343, 0.9655], ["Si", 0.4177, 0.0406, 0.6987], ["O", 0.9397, 0.1341, 0.8001], ["O", 0.9941, 0.6759, 0.7465], ["O", 0.7678, 0.1332, 0.7168], ["O", 0.5528, 0.562, 0.9584], ["Si", 0.1588, 0.993, 0.9495], ["O", 0.5499, 0.1092, 0.8664], ["O", 0.3794, 0.6996, 0.6272], ["Si", 0.4963, 0.3254, 0.6393], ["Si", 0.7258, 0.9783, 0.6462], ["Si", 0.9484, 0.7277, 0.7186], ["Si", 0.6725, 0.8588, 0.8863], ["Si", 0.0092, 0.0977, 0.6576], ["O", 0.1815, 0.4133, 0.6253], ["Si", 0.162, 0.0608, 0.7102], ["O", 0.024, 0.0033, 0.9616], ["O", 0.028, 0.9552, 0.7965], ["O", 0.6036, 0.9017, 0.86], ["Si", 0.7174, 0.2416, 0.7059], ["O", 0.9476, 0.421, 0.6248], ["O", 0.5724, 0.1539, 0.6881], ["Nd", 0.7329, 0.3291, 0.8787], ["O", 0.6096, 0.5802, 0.8268], ["O", 0.021, 0.4705, 0.7256], ["O", 0.1897, 0.885, 0.6241], ["O", 0.0754, 0.5225, 0.78], ["Nd", 0.7205, 0.8867, 0.7205], ["O", 0.2551, 0.3924, 0.8412], ["O", 0.1623, 0.8187, 0.8045], ["O", 0.7906, 0.7025, 0.7185], ["Si", 0.397, 0.8237, 0.746], ["O", 0.2997, 0.1348, 0.9613], ["O", 0.1437, 0.0065, 0.9159], ["Si", 0.0401, 0.8444, 0.8178]]}, "definitions": "The barrier for holes is the channel's valence edge less the insulator's, and that for electrons is the insulator's conduction edge less the channel's. By our own rule, the glass's valence edge passes over one filled level for every 20 anions, which in oxides usually puts it 0.2 to 0.7 eV under the highest, and with nitrogen can put it further. Its conduction edge passes over up to as many empty levels that are spread over fewer than ten atoms.", "run_times": ["r²SCAN and HSE06 on the channel's crystal in our DFT code (4 atoms): 11 s on 16 vCPUs (Intel Xeon).", "melt, quench and vibrations of the glass with PET-MAD, 6 runs (114 atoms): 889 to 2,690 s each on 4 vCPUs (AMD EPYC, Intel Xeon).", "r²SCAN relaxation of the glass in our DFT code, 6 runs (114 atoms): 213 to 522 s each on 16 vCPUs (AMD EPYC, Intel Xeon).", "levels of the glass in our DFT code, once with HSE06 and twice with dielectric-dependent PBE0, 6 runs (114 atoms): 243 to 444 s each on 16 vCPUs (AMD EPYC, Intel Xeon).", "melt and quench of the insulator on the channel with PET-MAD, 10 runs (291 atoms): 892 to 2,633 s each on 16 vCPUs (AMD EPYC, Intel Xeon).", "r²SCAN relaxation of the stack in our DFT code, 10 runs (381 atoms): 456 to 817 s each on 16 vCPUs (AMD EPYC)."]}